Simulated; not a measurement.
{"formula": "Mg2Ga", "space_group": "P-62c", "property": "surface energy and work function", "of": {"face": "(1 0 -1 1)", "terminations": ["half a plane of Mg, with Mg at 0.59 Å and Ga at 0.96 Å beneath it as cut", "half a plane of Mg, with Mg at 0.59 Å and Ga at 0.96 Å beneath it as cut"]}, "method": {"name": "r²SCAN on a slab", "program": "dft", "known_error": "In our r²SCAN tests, work functions were 0.2 eV too low on average and up to 0.7 (37 faces of 16 crystals), and five elements' mean surface energies within 21% of measurement; compounds' are untested."}, "notes": ["The surface stress is rough: in our test on one face of a metal, it went from 0.8 to 1.9 N/m with the mesh and the thickness.", "The cut leaves half of one plane on each side, and a face that ends in a whole plane can have very different values.", "The cut breaks 23.0 Mg–Mg (3.07 to 3.45 Å) and 18.9 Mg–Ga (2.75 to 2.99 Å) bonds per nm², for the two new faces together.", "The slab's two sides end in the same planes, but their atoms may lie differently, so its energy and stress are their means, and any pair of numbers has one for each.", "The slab is bare and stoichiometric. A learned potential (PET-OMat) chose its cut and starting positions, from which r²SCAN relaxed it, with its middle held. A reconstruction may have been missed, and no other thickness was tried."], "structure": {"cell": {"a": 7.718, "c": 6.869}, "sites": [["Mg", "6g", 0.2777, 0, 0], ["Mg", "6h", 0.0219, 0.6269, 0.25], ["Ga", "2b", 0, 0, 0.25], ["Ga", "4f", "1/3", "2/3", 0.5347]], "relaxed_in": "r²SCAN", "starting_structure": "a measured one from the Crystallography Open Database", "slab": {"atoms": 108, "thickness_A": 14.4, "surface_cell": {"a": 10.33, "b": 15.03, "gamma": 72.3}}}, "values": {"mean_surface_energy_J_per_m2": 0.8, "work_function_eV": [3.74, 3.74], "mean_tensile_surface_stress_averaged_over_directions_N_per_m": 0.7, "outer_atoms_move_out_from_slab_middle_A": [{"Mg": -0.19}, {"Mg": -0.18}]}, "ground_state": {"method": "r²SCAN", "program": "dft", "energy_above_hull_meV_per_atom": 0, "magnetic_order": "none"}, "notes_on_the_results": {"notes": ["Another cut of this face gives 0.8 J/m², as the mean of its two sides."]}, "run_times": {"this_property": ["The learned potential PET-OMat, first guess at the structure, which DFT may not use (18 atoms): 7 s on 4 vCPUs (Intel Xeon).", "The learned potential PET-OMat, screening and relaxations of candidate slabs, 5 runs: from 80 s (at most 112 atoms, 1 face) to 2.8 min (at most 112 atoms, 12 faces) on 16 vCPUs, summing to 8.7 min.", "r²SCAN relaxation in a fixed cell, 5 runs (cell with vacuum): from 24 s (36 atoms, 25 k-points, 4 steps) to 6.3 min (72 atoms, 15 k-points, 14 steps) on 16 vCPUs (AMD EPYC), summing to 13 min.", "r²SCAN single point, 7 runs: from 26 s (36 atoms, 49 k-points, cell with vacuum) to 4.6 min (108 atoms, 24 k-points, cell with vacuum) on 16 vCPUs (AMD EPYC), summing to 13 min.", "r²SCAN single point, 2 runs: 73 s (18 atoms, 560 k-points) and 3.0 min (36 atoms, 336 k-points) on 16 vCPUs (AMD EPYC).", "r²SCAN single point (18 atoms, 490 k-points): 33 s on 4 vCPUs (Intel Xeon 6975P-C).", "Together these used 10 vCPU-hours.", "These runs were for 5 cuts of its faces together."]}}